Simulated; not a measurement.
{"formula": "Si7C", "space_group": "P-43m", "property": "electric field gradients and quadrupole couplings", "method": {"name": "r²SCAN", "program": "dft", "known_error": "In our tests on 74 crystals, 83 quadrupole couplings of various elements lay typically 10% from the measured ones, and within 25% four times in five, though small ones can be far off."}, "notes": ["The gradients are for atoms at rest. Vzz is the tensor's principal value of largest size. A site's number counts its element's sites in the structure's order."], "values": {"sites": {"Si1": {"Vzz_1e21_V_per_m2": 0.63, "asymmetry": 0.0, "Vzz_axis": "along ⟨100⟩"}, "Si2": {"Vzz_1e21_V_per_m2": 2.12, "asymmetry": 0.0, "Vzz_axis": "along ⟨111⟩ (towards a neighbouring C)"}, "C": {"Vzz_1e21_V_per_m2": 0.0}}}, "structure": {"cell": {"a": 5.172}, "sites": [["Si", "3c", 0, 0.5, 0.5], ["Si", "4e", 0.2249, 0.2249, 0.2249], ["C", "1a", 0, 0, 0]], "relaxed_in": "r²SCAN", "starting_structure": "an ordered model of a disordered alloy, made by putting other elements into a structure from the Materials Project or the Crystallography Open Database and relaxing it with the learned potential PET-OMat"}, "ground_state": {"method": "r²SCAN", "program": "dft", "energy_above_hull_meV_per_atom": 261, "magnetic_order": "none"}, "notes_on_the_results": {"notes": ["By Löwdin's projections, Si1's p orbital along the axis of Vzz holds 0.94 electrons, and the two across it 0.98 each on average; Si2's p orbital along the axis of Vzz holds 0.76 electrons, and the two across it 0.92 each on average. These counts move charge from anions to cations, so they compare only between sites with like neighbours, and to about 0.03 electron. In our tests an imbalance of under 0.2 electron followed the gradient poorly."]}, "run_times": {"this_property": ["r²SCAN single point with electric field gradients, 2 runs (8 atoms): 6 s (1,372 k-points) and 11 s (2,916 k-points) on 4 vCPUs (AMD EPYC).", "r²SCAN single point (8 atoms, 686 k-points): 7 s on 4 vCPUs (AMD EPYC).", "Together these used 96 vCPU-seconds."]}}